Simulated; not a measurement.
{"formula": "ReSbOF9", "space_group": "P2_1/c", "property": "magnetic ground state among collinear orders", "method": {"name": "r²SCAN+rVV10", "program": "dft", "known_error": "On insulators without a U in our tests, it told rightly whether a magnet has a net moment or is an antiferromagnet in 124 of 135, missed measured ordered moments by 0.4 μB on average, and gave an order to 9 of 22 that really have none. Its competing phases and elements may have used any of our builds. Put on one zero, their energies agreed within 0.13 meV per atom in nine of ten, but about one magnetic run in fifty ended in another state."}, "notes": ["The moments are spins alone, and a site's is that within a sphere whose radius is about 0.4 of its atom's shortest bond. That holds only a third to three quarters of a 4d or 5d ion's spin.", "A label such as F1 counts that element's sites, in the structure's order.", "The values with spin–orbit coupling rest on a further run, with no atom moved and the spins started along c. All the others leave it out.", "Without a U, the gap in r²SCAN+rVV10 of a compound with moments on an open d shell can be several times too narrow.", "With spin–orbit coupling a gap in r²SCAN+rVV10 is usually too narrow, so it needn't be nearer the real one than the gap without.", "The magnetic orders were compared without spin–orbit coupling, which is strong on Re, and can change which is lowest."], "caution": "Some of these results are doubtful; see the notes after them.", "values": {"magnetic_order": "antiferromagnetic", "kind_of_order_is_decided_in_this_method": false, "net_moment_μB_per_formula_unit": 0.0, "site_moments_μB": {"Re": [0.33, -0.33], "O": [0.06, -0.06], "F1": [0.08, -0.08], "F2": [0.07, -0.07], "F9": [0.07, -0.07]}, "with_spin_orbit": {"sizes_of_spin_moments_μB": {"Re": 0.33}}, "without_it_on_the_same_k_points": {"sizes_of_spin_moments_μB": {"Re": 0.33}}, "list_of_orders": [{"order": "the ground state's order (spins opposed in none of the Re–Re pairs at 5.25 Å, none at 5.37 Å, all at 5.71 Å and all at 7.01 Å)", "energy_meV_per_magnetic_atom": -0.1}, {"order": "spins opposed in none of the Re–Re pairs at 5.25 Å, all at 5.37 Å, all at 5.71 Å and all at 7.01 Å", "energy_meV_per_magnetic_atom": -0.1}, {"order": "parallel spins", "energy_meV_per_magnetic_atom": 0}, {"order": "spins opposed in none of the Re–Re pairs at 5.25 Å, all at 5.37 Å, none at 5.71 Å and none at 7.01 Å", "energy_meV_per_magnetic_atom": 0.0}, {"order": "spins opposed in all of the Re–Re pairs at 5.25 Å, none at 5.37 Å, all at 5.71 Å and all at 7.01 Å", "energy_meV_per_magnetic_atom": 0.3}]}, "structure": {"cell": {"a": 5.369, "b": 9.815, "c": 12.208, "beta": 98.66}, "sites": [["Re", "4e", 0.1633, 0.0222, 0.2885], ["Sb", "4e", 0.4878, 0.7398, 0.5033], ["O", "4e", -0.0088, 0.156, 0.2472], ["F", "4e", 0.0569, 0.0851, 0.6464], ["F", "4e", 0.113, 0.589, 0.6667], ["F", "4e", 0.226, 0.6648, 0.0527], ["F", "4e", 0.2266, 0.1806, 0.0517], ["F", "4e", 0.2928, 0.5912, 0.4497], ["F", "4e", 0.2948, 0.091, 0.4424], ["F", "4e", 0.3969, 0.1744, 0.8547], ["F", "4e", 0.4104, 0.6527, 0.8679], ["F", "4e", 0.4812, 0.0621, 0.2559]], "relaxed_in": "r²SCAN+rVV10", "starting_structure": "a calculated one from the Materials Project"}, "ground_state": {"method": "r²SCAN+rVV10", "program": "dft", "energy_above_hull_meV_per_atom": 6}, "notes_on_the_results": {"notes": ["By their coarse meshes of k-points, the list's energies can be several meV off.", "The lowest orders that were compared lie within 1 meV per magnetic atom of each other, so in this method the crystal would order only below about 10 K, if at all, unless other pairs of spins couple more strongly.", "The magnetic order is undecided, since the lowest states are too close to rank with confidence. One of them has a net moment of 1.0 μB per formula unit, and the values are for another. Spins are parallel out to 5.37 Å, and opposed in all of the Re–Re pairs at 5.71 Å and in all at 5.86 Å. The spins form (1 0 −1) layers 1.3 Å apart, two up and two down.", "This is the lowest state found from 23 collinear starts. The list's distances and energies, per Re, are from rougher runs with fewer k-points, on the structure relaxed from parallel spins. With the full k-points, and relaxed only where that promised a gain, this state lies 0.1 meV per Re below parallel spins. Relaxing this order promised next to no gain, so its structure is the one to which the parallel start relaxed. The list leaves out further states, from +0.1 up.", "The ground state's band edges weren't searched for again with spin–orbit coupling, so its gap with that may be too wide."]}}